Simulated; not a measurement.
{"series": "Core levels after a step on hydroxylated α-Al₂O₃(0001), with 15.3 bridging OH per nm²: a precursor of Co binds at O–H and loses Cp as CpH", "what_changes": "the rest of the precursor", "about": "These values are gathered from the members' own records, and the series may have further members that aren't given here. A pair of members is compared in the methods that have both. The methods disagree on it if two put it in opposite orders, each by more than any stated margin, and it's otherwise too close to tell if one is within that margin. Signs are counted likewise. A percentage is null where the mean size is within the margin. Agreement between methods doesn't show that they're right.", "quantities": [{"quantity": "Co 2p3/2 binding energy from the clean face's vacuum level, in eV", "methods_and_checks": ["Plane-wave PAW DFT in VASP 6.6.1, as the difference of total energies with and without a core hole, corrected on a surface for the hole's periodic images. Each functional takes the same structure, which r²SCAN+rVV10 in our DFT code relaxed, mostly from a learned potential's proposal. Each element's binding energies are tied to one measured line, so the functionals' agreement on their size shows little, and it's their changes between members that test them. The runs have a frozen core, and on our test molecules r²SCAN's 2p shifts of Al, Si, P and S were on average 6 to 7% larger than all-electron PySCF's, by up to 0.6 eV, and some metals' were off by as large a share or more. A small shift whose initial- and final-state parts nearly cancel can be off by a larger one. A member with unlike atoms of an element gives the sort that its note names. Unless the quantity names an element, that atom can be of another element from one member to the next, as the one that binds comes first. Outside metals each face has its own zero, its vacuum level, so a change of binding energy between faces includes that of their potentials, and spectra wouldn't show it as it stands. Members can differ in their site and coverage, and their own records have the known errors."], "members": [{"member": "CoCp(CO)₂", "note": "2p3/2 of Co in C2CoO2, bonded to 2 C, and to 2 O of the surface; its own record has a doubt; its sort is unchecked against measurements. Its energy was slow to settle, probably as electrons drifted into a level that the hole pulls down, so every functional's value may include some or all of that transfer.", "r²SCAN": 784.9, "HSE06": 785.08, "PBEsol": 784.73}, {"member": "CoCp₂", "note": "2p3/2 of Co in C5H5Co, bonded to 5 C, and to 3 O of the surface; its own record has a doubt; its sort is unchecked against measurements. Its energy was slow to settle, probably as electrons drifted into a level that the hole pulls down, so every functional's value may include some or all of that transfer.", "r²SCAN": 784.17, "HSE06": 785.23, "PBEsol": 783.56}], "agreement": {"margin": 0.1, "all methods": {"on_each_member's_sign": {"agree": 2, "disagree": 0}, "on_each_pair's_order": {"agree": 0, "disagree": 1}}, "HSE06 against r²SCAN": {"on_each_member's_sign": {"agree": 2, "disagree": 0}, "on_each_pair's_order": {"agree": 0, "disagree": 1}, "mean_difference": 0.62, "mean_absolute_difference_as_percent_of_the_mean_size": 0.1, "mean_absolute_difference_in_changes_between_members_as_percent_of_their_mean_size": 120.5}, "PBEsol against r²SCAN": {"on_each_member's_sign": {"agree": 2, "disagree": 0}, "on_each_pair's_order": {"agree": 1, "disagree": 0}, "mean_difference": -0.39, "mean_absolute_difference_as_percent_of_the_mean_size": 0.0, "mean_absolute_difference_in_changes_between_members_as_percent_of_their_mean_size": 60.3}}}, {"quantity": "C 1s binding energy from the clean face's vacuum level, in eV", "methods_and_checks": ["Plane-wave PAW DFT in VASP 6.6.1, as the difference of total energies with and without a core hole, corrected on a surface for the hole's periodic images. Each functional takes the same structure, which r²SCAN+rVV10 in our DFT code relaxed, mostly from a learned potential's proposal. Each element's binding energies are tied to one measured line, so the functionals' agreement on their size shows little, and it's their changes between members that test them. The runs have a frozen core, and on our test molecules r²SCAN's 2p shifts of Al, Si, P and S were on average 6 to 7% larger than all-electron PySCF's, by up to 0.6 eV, and some metals' were off by as large a share or more. A small shift whose initial- and final-state parts nearly cancel can be off by a larger one. A member with unlike atoms of an element gives the sort that its note names. Unless the quantity names an element, that atom can be of another element from one member to the next, as the one that binds comes first. Outside metals each face has its own zero, its vacuum level, so a change of binding energy between faces includes that of their potentials, and spectra wouldn't show it as it stands. Members can differ in their site and coverage, and their own records have the known errors."], "members": [{"member": "CoCp(CO)₂", "note": "1s of C in C2CoO2, bonded to O and Co; its own record has a doubt; its sort is unchecked against measurements. Its energy was slow to settle, probably as electrons drifted into a level that the hole pulls down, so every functional's value may include some or all of that transfer.", "r²SCAN": 291.38, "HSE06": 292.01, "PBEsol": 291.29}, {"member": "CoCp₂", "note": "1s of C in C5H5Co, bonded to H, 2 C and Co; its own record has a doubt; its sort is unchecked against measurements", "r²SCAN": 288.38, "HSE06": 288.49, "PBEsol": 288.4}], "agreement": {"margin": 0.1, "all methods": {"on_each_member's_sign": {"agree": 2, "disagree": 0}, "on_each_pair's_order": {"agree": 1, "disagree": 0}}, "HSE06 against r²SCAN": {"on_each_member's_sign": {"agree": 2, "disagree": 0}, "on_each_pair's_order": {"agree": 1, "disagree": 0}, "mean_difference": 0.37, "mean_absolute_difference_as_percent_of_the_mean_size": 0.1, "mean_absolute_difference_in_changes_between_members_as_percent_of_their_mean_size": 17.3}, "PBEsol against r²SCAN": {"on_each_member's_sign": {"agree": 2, "disagree": 0}, "on_each_pair's_order": {"agree": 1, "disagree": 0}, "mean_difference": -0.035, "mean_absolute_difference_as_percent_of_the_mean_size": 0.0, "mean_absolute_difference_in_changes_between_members_as_percent_of_their_mean_size": 3.7}}}, {"quantity": "shift from the substrate's own line, of a surface atom that the species has changed, in eV", "methods_and_checks": ["Plane-wave PAW DFT in VASP 6.6.1, as the difference of total energies with and without a core hole, corrected on a surface for the hole's periodic images. Each functional takes the same structure, which r²SCAN+rVV10 in our DFT code relaxed, mostly from a learned potential's proposal. Each element's binding energies are tied to one measured line, so the functionals' agreement on their size shows little, and it's their changes between members that test them. The runs have a frozen core, and on our test molecules r²SCAN's 2p shifts of Al, Si, P and S were on average 6 to 7% larger than all-electron PySCF's, by up to 0.6 eV, and some metals' were off by as large a share or more. A small shift whose initial- and final-state parts nearly cancel can be off by a larger one. A member with unlike atoms of an element gives the sort that its note names. Unless the quantity names an element, that atom can be of another element from one member to the next, as the one that binds comes first. Outside metals each face has its own zero, its vacuum level, so a change of binding energy between faces includes that of their potentials, and spectra wouldn't show it as it stands. Members can differ in their site and coverage, and their own records have the known errors."], "members": [{"member": "CoCp(CO)₂", "note": "1s of surface O bonded to 2 Al, and to Co of the species; its own record has a doubt; its sort is unchecked against measurements", "r²SCAN": -0.59, "HSE06": -0.69, "PBEsol": -0.45}, {"member": "CoCp₂", "note": "1s of surface O bonded to 2 Al, and to Co of the species; its own record has a doubt; its sort is unchecked against measurements", "r²SCAN": -1.14, "HSE06": -1.13, "PBEsol": -1.05}], "agreement": {"margin": 0.1, "all methods": {"on_each_member's_sign": {"agree": 2, "disagree": 0}, "on_each_pair's_order": {"agree": 1, "disagree": 0}}, "HSE06 against r²SCAN": {"on_each_member's_sign": {"agree": 2, "disagree": 0}, "on_each_pair's_order": {"agree": 1, "disagree": 0}, "mean_difference": -0.045, "mean_absolute_difference_as_percent_of_the_mean_size": 6.4, "mean_absolute_difference_in_changes_between_members_as_percent_of_their_mean_size": 20.0}, "PBEsol against r²SCAN": {"on_each_member's_sign": {"agree": 2, "disagree": 0}, "on_each_pair's_order": {"agree": 1, "disagree": 0}, "mean_difference": 0.115, "mean_absolute_difference_as_percent_of_the_mean_size": 13.3, "mean_absolute_difference_in_changes_between_members_as_percent_of_their_mean_size": 9.1}}}]}